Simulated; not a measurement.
{"formula": "Nd2HgO4", "space_group": "C2/m", "property": "large polarons", "method": {"name": "r²SCAN, by Fröhlich's model and Feynman's solution of it, from the band masses, the Born charges and the vibrations at Γ", "program": "our DFT code", "known_error": "In our tests on six simple semiconductors and halides, the electrons' coupling lay within 20% of the value that follows from measurements in five (listed by Devreese, arXiv:cond-mat/0004497) and was half of it in CuCl (whose measured phonon we took from memory), and holes, edges of d or f bands and compounds of Pb, Bi or Po weren't tested; none of those tests used our PAW files with 4f in the core."}, "notes": ["Spin–orbit coupling is left out. Where an edge is made of the levels of Hg, other than s levels, it can change that carrier's mass severalfold, and the other values change with the mass.", "With 4f held in the core, the band edges are those of the other electrons, and the real crystal may have a 4f level between them.", "Masses are in electron masses, at the polar phonons' energy from each band edge, and α is the Fröhlich coupling. The model leaves out short-range forces, which can trap a carrier whatever its α.", "Here k is in the reciprocal vectors of the cell that is given.", "The remaining notes are on the crystal's structure and ground state.", "Nd is calculated as trivalent, with its 4f electrons held in the core, so their moment and levels are left out. Its PAW file is pslibrary's, regenerated with an added f projector that was set by agreement with VASP.", "The gap in r²SCAN is usually too narrow, but the 4f levels that are left out, above all Pr's and Tb's, can really lie inside a wide gap, and make the real one narrower still.", "The ground state's values with spin–orbit coupling are our DFT code's without it, plus the changes that VASP finds in r²SCAN, since our DFT code can't add it with our PAW files that hold 4f electrons in the core."], "values": {"electron_frohlich_coupling": 2.54, "electron_polaron_binding_meV": 153, "electron_polaron_mass_m_e": 2.1, "hole_frohlich_coupling": null, "hole_polaron_binding_meV": null, "hole_polaron_mass_m_e": null, "mean_longitudinal_polar_phonon_meV": 58}, "structure": {"cell": {"a": 13.905, "b": 3.819, "c": 10.279, "beta": 121.03}, "sites": [["Nd", "4i", 0.1198, 0, 0.4588], ["Nd", "4i", 0.3406, 0, 0.2007], ["Hg", "4i", 0.3852, 0, 0.8388], ["O", "4i", 0.0805, 0, 0.6541], ["O", "4i", 0.2706, 0, 0.3883], ["O", "4i", 0.2974, 0, 0.9417], ["O", "4i", 0.4632, 0, 0.7231]], "relaxed_in": "r²SCAN", "starting_structure": "a calculated one from the Materials Project"}, "ground_state": {"method": "r²SCAN", "program": "our DFT code", "energy_above_hull_meV_per_atom": 0, "magnetic_order_without_4f_moments": "none"}, "notes_on_the_results": {"notes": ["ε∞ is 4.38 and ε₀ is 12.3, and 1/ε∞ − 1/ε₀, as a mean over directions, is 0.147. The longitudinal polar modes that screen most lie between 44 and 84 meV.", "Electrons, at Γ: the conductivity mass is 1.2, and α uses ⟨√m⟩² = 1.2. Summed over the polar modes, α is 2.54, and with a mean phonon of 58 meV the length √(ħ/2mω) is 7.3 Å. The polaron is bound by 153 meV, and its mass is 2.1. By direction and band, the masses run from about 0.71 to 2.8 or more, so one mass stands for them only roughly.", "Holes, at a point near k = (1, 0.37, 0): the conductivity mass is 4.5, and α uses ⟨√m⟩² = 4.9. Summed over the polar modes, α is 5.06, and with a mean phonon of 58 meV the length √(ħ/2mω) is 3.7 Å. The polaron is bound by 317 meV, and its mass is 24. With the band's anisotropy, the coupling adds to the polaron's mass, to first order, as α = 6.43 would in a round band. By direction and band, the masses run from about 1.5 to 18 or more, so one mass stands for them only roughly. The polaron's mass is unsure, since at so strong a coupling it rises steeply with any error in α, and the carrier may trap itself. Many carriers would lie further from the edge than the band was followed, so the conductivity mass and the polaron's mass are rough. None of these numbers for the holes counts as a value, since in some directions their band turns back short of the energy at which its mass is fitted, so that the fitted masses jump from one direction to the next, and since in r²SCAN another valley at the zone-boundary point k = (0.5, 0.5, −0.5), or a flat stretch of the band, lies within 0.05 eV of their edge, and the model leaves that out.", "Each band within 0.12 eV of an edge is calculated out to 0.4 Å⁻¹ from it, and interpolated smoothly between the calculated directions. The conductivity mass is from the carriers' mean squared speed in those bands, by Boltzmann's weights. Their kT is set to two fifths of the phonons' energy, so that a parabolic band's current would be carried at that energy.", "For the coupling and the range of masses, a band is taken as a parabola in each direction, which understates α and the polaron's mass where it flattens further out. Where it doesn't reach the phonons' energy, the parabola is fitted where it comes nearest to that, and is rough. In the coupling, a split-off band counts by its Boltzmann factor at 300 K, or is left out if it's over 0.04 eV away and flat in some direction. A polaron's mass is the conductivity mass times the factor that Feynman's whole solution gives for the ellipsoid that best fits its band."]}, "run_times": {"this_property": ["Our DFT code, r²SCAN DFPT Γ-point phonons, permittivity and Born charges with their ground state (14 atoms, 81 k-points, 160-point k-mesh for the field's response in a reduced basis): 14 min on 16 vCPUs (Intel Xeon).", "Our DFT code, r²SCAN single point with band energies, 2 runs (14 atoms, 48 k-points): 8 s (bands at 105 k-points) and 9 s (bands at 197 k-points) on 16 vCPUs.", "Our DFT code, r²SCAN single point with band energies, 4 runs (14 atoms, 48 k-points): from 12 s (bands at 1 k-point) to 26 s (bands at 30 k-points) on 4 vCPUs (Intel Xeon), summing to 73 s.", "Together these used 3.8 vCPU-hours."]}}